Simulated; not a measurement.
{"formula": "ZnTa2O6", "space_group": "P4_2/mnm", "property": "surface energy and band edges", "of": {"face": "(0 0 1)", "termination": "half a plane of ZnO2, with Ta at 1.54 Å beneath it as cut"}, "method": {"name": "r²SCAN on a slab, with HSE06 for the band edges that are marked so", "program": "dft", "known_error": "In our tests on ten faces, ionisation energies were on average 0.4 eV off in HSE06 and 0.8 in r²SCAN, and up to 1.1 and 1.7 too low (MgO), and seven faces' affinities 0.3 and 0.4 eV off on average, and up to 0.9 and 1.2; the surface energy is untested."}, "notes": ["The cut leaves half of one plane on each side, and a face that ends in a whole plane can have very different values.", "The cut breaks 13.4 Zn–O (2.08 to 2.13 Å) and 8.9 Ta–O (2.00 Å) bonds per nm², for the two new faces together.", "The slab is bare and stoichiometric. A learned potential (PET-OMat) chose its cut and starting positions, from which r²SCAN relaxed it, with its middle held. A reconstruction may have been missed.", "The values leave out spin–orbit coupling.", "The remaining notes are on the crystal's structure and ground state.", "In a wide-gap oxide of Ti, V, Nb, Ta, Mo or W, the gap in r²SCAN is typically 0 to 15% below the measured edge of absorption, by our tests."], "caution": "Some of these results are doubtful; see the notes after them.", "values": {"surface_energy_J_per_m2": 1.3, "ionisation_energy_eV": 7.06, "electron_affinity_eV": 3.61, "ionisation_energy_hse06_eV": 7.77, "electron_affinity_hse06_eV": 3.26, "gap_at_face_eV": 3.45, "tensile_surface_stress_averaged_over_directions_N_per_m": -2.3, "outer_atoms_move_out_from_slab_middle_A": {"Zn": 0.05, "O": 0.07}}, "structure": {"cell": {"a": 4.739, "c": 9.189}, "sites": [["Zn", "2a", 0, 0, 0], ["Ta", "4e", 0, 0, 0.332], ["O", "4f", 0.3109, 0.3109, 0], ["O", "8j", 0.2957, 0.2957, 0.323]], "relaxed_in": "r²SCAN", "starting_structure": "a calculated one from the Materials Cloud three-dimensional crystals database, as copied in the data set Massive Atomic Diversity", "slab": {"atoms": 108, "thickness_A": 27.6, "surface_cell": {"a": 4.74, "b": 9.48, "gamma": 90.0}}}, "ground_state": {"method": "r²SCAN", "program": "dft", "energy_above_hull_meV_per_atom": 7, "magnetic_order": "none"}, "notes_on_the_results": {"notes": ["Relaxing forms new Zn–O bonds of 1.82 Å in place of severed ones.", "It moves Zn atoms by up to 2.1 Å, so the values are of a face that has rearranged, and may no longer end as it was cut.", "The remaining notes are on the crystal's structure and ground state.", "The crystal lies 7 meV per atom above another structure of this formula, a measured one (COD 2002311) in space group Pbcn."]}, "run_times": {"this_property": ["The learned potential PET-OMat, first guess at the structure, which DFT may not use (18 atoms): 11 s on 4 vCPUs (Intel Xeon).", "The learned potential PET-OMat, screening and relaxations of candidate slabs, 3 runs (at most 128 atoms): from 2.0 min (1 face) to 13 min (13 faces) on 16 vCPUs (AMD EPYC), summing to 17 min.", "r²SCAN relaxation in a fixed cell, 6 runs (cell with vacuum): from 1.9 min (54 atoms, 8 k-points, 6 steps) to 9.7 min (108 atoms, 6 k-points, 11 steps) on 16 vCPUs (AMD EPYC), summing to 30 min.", "r²SCAN single point, 7 runs (cell with vacuum): from 24 s (72 atoms, 9 k-points) to 1.9 min (108 atoms, 15 k-points) on 16 vCPUs (AMD EPYC), summing to 7.2 min.", "r²SCAN single point, 5 runs: from 10 s (18 atoms, 90 k-points) to 99 s (72 atoms, 4 k-points, cell with vacuum) on 4 vCPUs (AMD EPYC), summing to 3.6 min.", "r²SCAN single point with band energies, 3 runs (cell with vacuum): from 3.3 min (108 atoms, 9 k-points, bands at 14 k-points) to 5.9 min (108 atoms, 15 k-points, bands at 22 k-points) on 16 vCPUs (AMD EPYC), summing to 14 min.", "r²SCAN single point with band energies, 2 runs (18 atoms, bands at 1 k-point): 7 s (32 k-points) and 7 s (75 k-points) on 4 vCPUs (AMD EPYC).", "HSE06 single point with band energies (18 atoms, 32 k-points, bands at 1 k-point): 26 s on 16 vCPUs (AMD EPYC).", "HSE06 single point, 3 runs (cell with vacuum): from 7.8 min (54 atoms, 6 k-points) to 17 min (72 atoms, 6 k-points) on 16 vCPUs (AMD EPYC), summing to 41 min.", "Together these used 29 vCPU-hours.", "These runs were for 3 cuts of its faces together."]}}